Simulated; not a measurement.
{"formula": "ReCO4N3H6", "space_group": "P-1", "property": "electric field gradients and quadrupole couplings", "method": {"name": "r²SCAN+rVV10", "program": "dft", "known_error": "In our tests on 74 crystals, 83 quadrupole couplings of various elements lay typically 10% from the measured ones, and within 25% four times in five, though small ones can be far off."}, "notes": ["The gradients are for atoms at rest. Vzz is the tensor's principal value of largest size. A coupling is the size of eQVzz/h, for the isotope's tabulated quadrupole moment Q (Stone, IAEA, INDC(NDS)-0833, 2021). A site's number counts its element's sites in the structure's order. The gradients are calculated with harder PAW data than usual, which can change the gradients at elements other than Re by about a tenth.", "Spin–orbit coupling is left out, which can move the gradients at and beside Re. In our tests it moved some heavy elements' by next to nothing, and Bi's in Bi₂Se₃ by over half.", "Our tests had no ²H, and no ¹⁴N in a molecule. Where water or a CH₃, NH₃ or NH₄ group turns, a measured coupling is an average, and can be far smaller.", "The remaining notes are on the crystal's structure and ground state.", "In a crystal of molecules, the gap in r²SCAN+rVV10 was typically 35 to 45% narrower than by G₀W₀ in our tests."], "caution": "Some of these results are doubtful; see the notes after them.", "values": {"sites": {"Re": {"Vzz_1e21_V_per_m2": -6.98, "asymmetry": 0.87, "Vzz_axis": "along c", "isotope": "187Re", "quadrupole_coupling_size_MHz": 327, "highest_NQR_line_MHz": 88.5}, "C": {"Vzz_1e21_V_per_m2": 3.79, "asymmetry": 0.08}, "O1": {"Vzz_1e21_V_per_m2": 2.88, "asymmetry": 0.43, "isotope": "17O", "quadrupole_coupling_size_MHz": 1.78, "highest_NQR_line_MHz": 0.517}, "O2": {"Vzz_1e21_V_per_m2": 2.87, "asymmetry": 0.07, "isotope": "17O", "quadrupole_coupling_size_MHz": 1.78, "highest_NQR_line_MHz": 0.533}, "O3": {"Vzz_1e21_V_per_m2": 2.8, "asymmetry": 0.11, "isotope": "17O", "quadrupole_coupling_size_MHz": 1.73, "highest_NQR_line_MHz": 0.518}, "O4": {"Vzz_1e21_V_per_m2": 2.7, "asymmetry": 0.29, "isotope": "17O", "quadrupole_coupling_size_MHz": 1.67, "highest_NQR_line_MHz": 0.494}, "N1": {"Vzz_1e21_V_per_m2": -7.88, "asymmetry": 0.38, "isotope": "14N", "quadrupole_coupling_size_MHz": 3.89, "highest_NQR_line_MHz": 3.29}, "N2": {"Vzz_1e21_V_per_m2": -8.24, "asymmetry": 0.32, "isotope": "14N", "quadrupole_coupling_size_MHz": 4.07, "highest_NQR_line_MHz": 3.38}, "N3": {"Vzz_1e21_V_per_m2": -8.38, "asymmetry": 0.31, "isotope": "14N", "quadrupole_coupling_size_MHz": 4.14, "highest_NQR_line_MHz": 3.43}, "H1": {"Vzz_1e21_V_per_m2": 3.35, "asymmetry": 0.17, "isotope": "2H", "quadrupole_coupling_size_MHz": 0.231, "highest_NQR_line_MHz": 0.184}, "H2": {"Vzz_1e21_V_per_m2": 3.28, "asymmetry": 0.2, "isotope": "2H", "quadrupole_coupling_size_MHz": 0.227, "highest_NQR_line_MHz": 0.181}, "H3": {"Vzz_1e21_V_per_m2": 3.3, "asymmetry": 0.2, "isotope": "2H", "quadrupole_coupling_size_MHz": 0.228, "highest_NQR_line_MHz": 0.182}, "H4": {"Vzz_1e21_V_per_m2": 3.47, "asymmetry": 0.19, "isotope": "2H", "quadrupole_coupling_size_MHz": 0.24, "highest_NQR_line_MHz": 0.191}, "H5": {"Vzz_1e21_V_per_m2": 3.4, "asymmetry": 0.18, "isotope": "2H", "quadrupole_coupling_size_MHz": 0.235, "highest_NQR_line_MHz": 0.187}, "H6": {"Vzz_1e21_V_per_m2": 3.44, "asymmetry": 0.18, "isotope": "2H", "quadrupole_coupling_size_MHz": 0.238, "highest_NQR_line_MHz": 0.189}}}, "structure": {"cell": {"a": 4.854, "b": 7.665, "c": 8.421, "alpha": 73.88, "beta": 88.98, "gamma": 80.75}, "sites": [["Re", "2i", 0.0039, 0.2564, 0.1825], ["C", "2i", 0.4508, 0.7528, 0.3225], ["O", "2i", 0.0655, 0.9649, 0.7351], ["O", "2i", 0.1242, 0.6595, 0.0195], ["O", "2i", 0.1394, 0.6067, 0.6946], ["O", "2i", 0.3617, 0.2455, 0.1845], ["N", "2i", 0.2729, 0.6337, 0.3553], ["N", "2i", 0.4509, 0.1921, 0.556], ["N", "2i", 0.467, 0.1816, 0.8314], ["H", "2i", 0.1764, 0.6088, 0.2603], ["H", "2i", 0.1912, 0.6043, 0.4694], ["H", "2i", 0.309, 0.1054, 0.5829], ["H", "2i", 0.3089, 0.1078, 0.8482], ["H", "2i", 0.4832, 0.7622, 0.0798], ["H", "2i", 0.4968, 0.7547, 0.5622]], "relaxed_in": "r²SCAN+rVV10", "starting_structure": "a measured one from the Crystallography Open Database"}, "ground_state": {"method": "r²SCAN+rVV10", "program": "dft", "energy_above_hull_meV_per_atom": 21, "magnetic_order": "none"}, "notes_on_the_results": {"notes": ["By Löwdin's projections, Re's d orbitals hold 4.60 electrons, and dxy + dx²−y² − (dxz + dyz)/2 − dz² is −0.01, with z along the axis of Vzz. These counts move charge from anions to cations, so they compare only between sites with like neighbours, and to about 0.03 electron. A positive imbalance makes Vzz more positive, but uneven p orbitals, which aren't counted, often outweigh it.", "Where the asymmetry is near 1, Vzz's sign and axis say little."]}, "run_times": {"this_property": ["r²SCAN+rVV10 single point with electric field gradients (30 atoms, 140 k-points, 800 eV cutoff): 44 s on 16 vCPUs (AMD EPYC).", "r²SCAN+rVV10 single point (30 atoms, 140 k-points): 21 s on 16 vCPUs (AMD EPYC).", "Together these used 17 vCPU-minutes."]}}